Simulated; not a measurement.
{"material": "amorphous Hf₅₂Al₄₈ oxynitride with 46% N", "family": "amorphous high-κ oxides", "design": {"base": "Al", "second": "Hf", "second_percent": 52, "third": null, "third_percent": 0, "fourth": null, "fourth_percent": 0, "nitrogen": 46}, "nominal_atomic_percent": {"Al": 19.75, "Hf": 21.39, "N": 27.08, "O": 31.79}, "method": "One cell of this glass, which learned potentials quenched from the melt and DFT then relaxed. One cell's values scatter about the glass's. Springs kept the hot anions from pairing. So fast a quench leaves more disorder than a real glass has, and the composition may really crystallise or unmix. VASP then calculated the cells in r²SCAN+rVV10 at one k-point, without spin. A cell counts as relaxed if no force is over 0.15 eV/Å. A learned potential proposes how the ions follow a strain or a field, and directions in which it slides are pinned. That can leave one cell's modulus a fifth too high. The moduli are Voigt's averages, an upper bound. Neighbours are counted within 1.32 times the cation's usual distance to its three nearest anions, and their means are over the cations. The mean bond length averages each kind of bond's median. The formation energy is from the elements' crystals and molecules, whose runs had their own cutoff and k-meshes, with no correction. The electrons' responses are plain r²SCAN's. The spectrum is of independent electrons on a finer mesh, with the empty bands raised by HSE06's shift. Tauc's line is fitted where α is 30,000 to 200,000 per cm, and no gap is given where it ends well below the cells' lowest transitions. The index is at 633 nm, from ε∞ in a finite field, with that spectrum's dispersion.", "check_against_measurements": {"summary": "Against measurements on dense films and bulk glasses of oxides and oxynitrides, this method's mean error, and its root-mean-square error in a change, were: density 1% low and 5% (45 cases); Young's modulus 18% low and 21% (29 cases); index 1% high and 3% (34 cases); dielectric constant κ 3% low and 37% (76 cases); Tauc gap 13% low and 23% (31 cases, and 1 with no value). Over amorphous materials of all sorts, they were 1% high and 2% for 50 bond lengths, and 1% high and 13% for 53 coordination numbers. No formation energy or thermal conductivity was compared.", "properties": {"density": {"bar": "met", "least_change_taken_as_resolved": "12%"}, "Young's modulus": {"bar": "missed, with an error in a change of 21% (23% among films), against a bar of 11% and 64% for predicting no change", "least_change_taken_as_resolved": "26%"}, "refractive index": {"bar": "missed, with an error in a change of 4.1% among films, against a bar of 3.5% and 19% for predicting no change", "least_change_taken_as_resolved": "7%"}, "dielectric constant κ": {"bar": "missed, with an error in a change of 37% (45% among films), against a bar of 15% and 90% for predicting no change", "least_change_taken_as_resolved": "57%"}, "Tauc gap": {"bar": "missed, with an error in a change of 23%, against a bar of 9% and 39% for predicting no change", "least_change_taken_as_resolved": "26%"}, "mean bond length": {"bar": "missed, with an error in a change of 2.7% among films, against a bar of 2% and 22% for predicting no change", "least_change_taken_as_resolved": "4%"}, "mean coordination number": {"bar": "missed, with an error in a change of 13% (15% among films), against a bar of 10% and 69% for predicting no change", "least_change_taken_as_resolved": "17%"}}}, "atoms_in_the_cell": {"Al": 20, "Hf": 22, "N": 28, "O": 32}, "density_g_per_cm3": 7.445, "youngs_modulus_gpa": 201.023, "mean_coordination": 5.286, "mean_bond_length_angstrom": 2.032, "formation_energy_ev_per_atom": -2.529, "static_dielectric_constant": 17.648, "refractive_index": 2.245, "tauc_gap_ev": 3.451, "bulk_modulus_gpa": 142.797, "shear_modulus_gpa": 79.432, "electronic_dielectric_constant": 4.806, "hse06_gap_between_levels_at_gamma_ev": 3.586, "failures": [], "structure_from_the_learned_potential": {"cubic_cell_side_angstrom": 10.651, "positions_angstrom": {"Al": [[1.431, 4.106, 2.361], [2.809, 2.413, 8.123], [5.823, 7.796, 2.007], [3.398, 4.618, 0.023], [4.383, 10.26, 8.479], [4.225, 10.574, 3.156], [9.026, 0.445, 5.976], [6.985, 0.881, 4.519], [7.889, 2.839, 9.767], [4.292, 4.423, 2.662], [0.635, 3.349, 10.18], [3.309, 4.219, 5.501], [0.689, 7.49, 6.234], [0.491, 7.871, 3.382], [5.023, 9.992, 5.948], [10.509, 1.539, 7.987], [1.819, 10.467, 9.923], [9.608, 0.481, 0.06], [3.974, 1.811, 4.994], [8.267, 3.364, 6.732]], "Hf": [[9.227, 5.585, 3.898], [7.177, 0.525, 8.717], [0.28, 2.661, 4.709], [8.947, 8.186, 0.816], [9.689, 8.885, 8.353], [6.245, 5.222, 4.621], [7.605, 8.164, 6.091], [5.853, 7.189, 9.321], [1.267, 6.769, 9.481], [9.123, 10.203, 3.162], [8.707, 5.669, 9.572], [3.147, 8.344, 0.917], [1.679, 10.095, 5.596], [1.17, 0.561, 2.559], [0.445, 4.578, 7.247], [6.565, 0.07, 1.11], [5.299, 4.022, 7.976], [4.629, 1.969, 10.38], [3.459, 7.088, 3.78], [6.709, 5.008, 1.239], [8.775, 2.713, 2.01], [3.714, 7.291, 6.849]], "N": [[4.249, 5.812, 5.424], [0.121, 1.07, 6.179], [3.694, 3.555, 9.261], [10.112, 9.925, 1.354], [0.341, 9.61, 3.954], [7.469, 6.77, 0.45], [5.611, 0.019, 9.979], [6.198, 2.48, 9.074], [4.83, 3.913, 1.017], [1.02, 2.88, 8.406], [7.988, 9.922, 4.902], [8.447, 4.102, 0.304], [5.012, 7.915, 0.382], [9.947, 1.418, 3.263], [2.378, 8.026, 5.306], [8.765, 2.138, 8.259], [1.551, 6.365, 7.505], [7.97, 1.413, 0.351], [5.248, 0.543, 4.614], [2.697, 0.545, 4.107], [7.607, 4.3, 3.034], [5.371, 6.056, 2.811], [7.675, 6.56, 4.859], [3.871, 2.78, 6.617], [9.972, 7.438, 9.816], [1.524, 3.987, 5.599], [4.366, 8.756, 2.848], [3.123, 0.848, 9.154]], "O": [[5.828, 10.645, 7.36], [7.454, 1.133, 2.836], [0.166, 5.008, 9.662], [7.43, 7.804, 8.175], [0.764, 9.089, 7.234], [9.531, 7.671, 6.71], [0.178, 6.648, 4.69], [1.876, 3.881, 0.678], [9.517, 3.992, 5.449], [4.578, 5.986, 8.181], [9.058, 4.79, 7.739], [4.347, 3.391, 4.108], [7.308, 9.024, 2.042], [1.643, 2.531, 3.049], [6.656, 4.097, 6.356], [4.431, 8.471, 8.412], [3.443, 10.182, 6.72], [10.365, 4.222, 2.758], [1.966, 8.689, 9.849], [8.516, 10.192, 7.392], [2.712, 5.17, 2.941], [8.433, 9.771, 9.936], [1.925, 7.58, 2.403], [10.559, 2.042, 0.516], [2.802, 6.3, 0.037], [7.914, 1.831, 5.687], [5.465, 8.292, 5.902], [0.132, 0.164, 9.243], [2.302, 10.405, 1.033], [6.658, 5.19, 9.229], [9.677, 7.219, 2.505], [4.845, 0.901, 1.75]]}}, "structure_relaxed_by_dft": {"cubic_cell_side_angstrom": 10.62, "positions_angstrom": {"Al": [[1.413, 4.092, 2.344], [2.77, 2.422, 8.08], [5.891, 7.765, 2.043], [3.38, 4.61, 0.024], [4.358, 10.253, 8.41], [4.205, 10.551, 3.14], [9.0, 0.433, 5.959], [6.968, 0.877, 4.477], [7.893, 2.811, 9.741], [4.269, 4.407, 2.651], [0.584, 3.348, 10.135], [3.297, 4.229, 5.498], [0.69, 7.466, 6.227], [0.555, 7.823, 3.407], [5.045, 9.954, 5.898], [10.479, 1.518, 7.95], [1.801, 10.435, 9.886], [9.559, 0.461, 0.067], [3.961, 1.822, 4.969], [8.22, 3.341, 6.703]], "Hf": [[9.21, 5.578, 3.854], [7.159, 0.546, 8.665], [0.283, 2.665, 4.679], [8.961, 8.15, 0.834], [9.667, 8.853, 8.352], [6.227, 5.171, 4.596], [7.593, 8.117, 6.09], [5.841, 7.235, 9.355], [1.293, 6.728, 9.484], [9.064, 10.125, 3.162], [8.657, 5.669, 9.534], [3.203, 8.373, 0.9], [1.668, 10.063, 5.567], [1.13, 0.541, 2.542], [0.386, 4.593, 7.201], [6.482, 10.544, 1.038], [5.268, 4.052, 7.972], [4.619, 1.969, 10.335], [3.468, 7.066, 3.772], [6.675, 4.963, 1.188], [8.719, 2.665, 2.015], [3.704, 7.319, 6.843]], "N": [[4.242, 5.817, 5.416], [0.129, 1.057, 6.148], [3.652, 3.559, 9.219], [10.102, 9.894, 1.359], [0.344, 9.569, 3.949], [7.411, 6.769, 0.513], [5.553, 0.085, 9.871], [6.192, 2.531, 9.057], [4.791, 3.874, 1.009], [0.984, 2.891, 8.356], [7.948, 9.875, 4.912], [8.455, 4.087, 0.298], [5.162, 8.257, 0.428], [9.901, 1.396, 3.274], [2.331, 7.978, 5.26], [8.737, 2.122, 8.206], [1.555, 6.354, 7.509], [7.911, 1.365, 0.327], [5.231, 0.554, 4.581], [2.681, 0.556, 4.098], [7.568, 4.232, 3.036], [5.352, 6.027, 2.756], [7.654, 6.526, 4.83], [3.841, 2.77, 6.589], [9.953, 7.395, 9.805], [1.507, 4.007, 5.587], [4.399, 8.723, 2.882], [3.076, 0.85, 9.078]], "O": [[5.813, 0.024, 7.303], [7.428, 1.045, 2.785], [0.143, 5.004, 9.578], [7.428, 7.728, 8.199], [0.759, 9.065, 7.214], [9.515, 7.617, 6.719], [0.158, 6.607, 4.702], [1.813, 3.953, 0.645], [9.511, 3.987, 5.487], [4.597, 6.021, 8.148], [8.934, 4.766, 7.74], [4.363, 3.407, 4.108], [7.372, 8.964, 2.119], [1.637, 2.516, 3.005], [6.612, 4.079, 6.347], [4.424, 8.465, 8.434], [3.456, 10.048, 6.677], [10.322, 4.165, 2.781], [1.94, 8.66, 9.836], [8.485, 10.137, 7.376], [2.69, 5.15, 2.934], [8.377, 9.706, 9.937], [1.964, 7.59, 2.375], [10.526, 2.013, 0.513], [2.949, 6.345, 0.014], [7.903, 1.829, 5.637], [5.482, 8.251, 5.909], [0.104, 0.148, 9.217], [2.325, 10.377, 1.021], [6.544, 5.208, 9.364], [9.719, 7.174, 2.495], [4.835, 0.872, 1.71]]}}, "run_times": ["melt and quench on the learned potential PET-MAD-S 1.6 (with VASP's single points, to correct its pressure), 6 runs (97 to 102 atoms): 4,042 to 6,202 s each on 4 vCPUs (AMD EPYC, Intel Xeon).", "r²SCAN+rVV10 relaxation in VASP, 6 runs (97 to 102 atoms): 295 to 486 s each on 16 vCPUs (AMD EPYC, Intel Xeon).", "r²SCAN response to a field in VASP, 4 runs (100 to 102 atoms): 1,163 to 2,025 s each on 16 vCPUs (AMD EPYC).", "r²SCAN+rVV10 force constants in VASP, 4 runs (100 to 102 atoms): 385 to 533 s each on 16 vCPUs (AMD EPYC, Intel Xeon).", "r²SCAN+rVV10 elastic constants in VASP, 6 runs (97 to 102 atoms): 864 to 1,781 s each on 16 vCPUs (AMD EPYC).", "HSE06 levels in VASP, 4 runs (100 to 102 atoms): 156 to 198 s each on 16 vCPUs (AMD EPYC, Intel Xeon).", "r²SCAN optical spectrum in VASP, 4 runs (100 to 102 atoms): 335 to 893 s each on 16 vCPUs (AMD EPYC, Intel Xeon)."]}